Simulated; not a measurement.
{"formula": "Sr4As2O", "space_group": "I4/mmm", "property": "Raman spectrum", "method": {"name": "harmonic modes at Γ, from force constants by displacements in r²SCAN+rVV10, and Born charges and Raman tensors by perturbation theory in r²SCAN, with Placzek's formula for a powder's areas at 532 nm and 300 K, off resonance", "program": "The DFT code, with our own scripts for the modes, their symmetries and their areas", "known_error": "In our tests on 40 insulators, half of 110 measured Raman lines were met within 1.4%, and nine in ten within 7%; the line of largest area was the one that is measured strongest in 8 of 10 crystals (whose spectra we took from memory), and no efficiency was set against a measured one."}, "notes": ["Strongest means of largest area. Widths aren't calculated, and a narrow line may stand taller.", "The remaining notes are on the crystal's structure and ground state.", "The gap in r²SCAN+rVV10 is typically 20 to 30% too narrow, by our tests."], "caution": "Some of these results are doubtful; see the notes after them.", "values": {"lines_allowed_by_symmetry": 4, "strongest_line_cm-1": 97, "strongest_line_percent_of_area": 50, "strongest_line_efficiency_1e-9_per_cm_per_sr": 260, "total_efficiency_1e-9_per_cm_per_sr": 530, "lines": [{"frequency_cm-1": 86, "symmetry": "Eg", "area_percent_of_strongest": 41, "kinetic_energy_and_motion": "Sr 95%"}, {"frequency_cm-1": 97, "symmetry": "Eg", "area_percent_of_strongest": 100, "kinetic_energy_and_motion": "As 95%"}, {"frequency_cm-1": 132, "symmetry": "A1g", "area_percent_of_strongest": 44, "kinetic_energy_and_motion": "Sr 97%"}, {"frequency_cm-1": 163, "symmetry": "A1g", "area_percent_of_strongest": 16, "kinetic_energy_and_motion": "As 97%"}], "optical_modes_by_where_symmetry_allows_them": {"Raman": "2A1g + 2Eg", "infrared": "3A2u + 4Eu", "neither Raman nor infrared": "B2u"}, "mean_electronic_permittivity": 6.72}, "structure": {"cell": {"a": 4.827, "c": 16.284}, "sites": [["Sr", "4c", 0, 0.5, 0], ["Sr", "4e", 0, 0, 0.1731], ["As", "4e", 0, 0, 0.364], ["O", "2a", 0, 0, 0]], "relaxed_in": "r²SCAN+rVV10", "starting_structure": "a calculated one from the Materials Project"}, "ground_state": {"method": "r²SCAN+rVV10", "program": "dft", "energy_above_hull_meV_per_atom": 0, "magnetic_order": "none"}, "notes_on_the_results": {"notes": ["For the three strongest lines, the sites with at least 15% of the kinetic energy are: As (95%) in the Eg line at 97 cm⁻¹; Sr2 (97%) in the A1g line at 132 cm⁻¹; Sr2 (95%) in the Eg line at 86 cm⁻¹. An element's sites are numbered in the structure's order.", "With a least direct gap of only 1.58 eV in r²SCAN+rVV10, the Raman strengths are rough, and in our test a gap of 1.2 eV gave ZnO the wrong strongest line. They grow fast as a gap narrows, so any error in the gap shows in them, and a laser of 2.33 eV that is near the real gap, or above it, gives other strengths, by resonance.", "A separate calculation of its harmonic spectrum, by frozen waves, found no imaginary mode at its own wavevectors."]}, "run_times": {"this_property": ["r²SCAN+rVV10 finite-difference Γ-point phonons with their ground state (7 atoms, 72 k-points): 25 s on 16 vCPUs (AMD EPYC).", "r²SCAN DFPT permittivity and Born charges with their ground state (7 atoms, 72 k-points, further k-points of its own for the field's response): 35 s on 4 vCPUs (AMD EPYC).", "r²SCAN DFPT Raman tensors and χ⁽²⁾ with their ground state (7 atoms, 5×5×5 k-mesh, 8×8×8 k-mesh for the density and further k-points of its own for the field's response): 2.3 min on 16 vCPUs (AMD EPYC).", "Together these used 46 vCPU-minutes."]}}